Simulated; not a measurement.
{"formula": "Hf4SiC2", "space_group": "Cmcm", "property": "electric field gradients and quadrupole couplings", "method": {"name": "r²SCAN", "program": "dft", "known_error": "In our tests on 74 crystals, 83 quadrupole couplings of various elements lay typically 10% from the measured ones, and within 25% four times in five, though small ones can be far off."}, "notes": ["The gradients are for atoms at rest. Vzz is the tensor's principal value of largest size. A coupling is the size of eQVzz/h, for the isotope's tabulated quadrupole moment Q (Stone, IAEA, INDC(NDS)-0833, 2021). A site's number counts its element's sites in the structure's order.", "Spin–orbit coupling is left out, which can move the gradients at and beside Hf. In our tests it moved some heavy elements' by next to nothing, and Bi's in Bi₂Se₃ by over half."], "caution": "Some of these results are doubtful; see the notes after them.", "structure": {"cell": {"a": 3.379, "b": 11.089, "c": 11.523}, "sites": [["Hf", "4a", 0, 0, 0], ["Hf", "4c", 0, 0.4267, 0.25], ["Hf", "8f", 0, 0.2642, 0.6091], ["Si", "4c", 0, 0.1082, 0.25], ["C", "8f", 0, 0.364, 0.0611]], "relaxed_in": "r²SCAN", "starting_structure": "a calculated one from the Alexandria database"}, "values": {"sites": {"Hf1": {"Vzz_1e21_V_per_m2": 35.7, "asymmetry": 0.13, "Vzz_axis": "at 86° to its shortest bond (to C)", "isotope": "177Hf", "quadrupole_coupling_size_MHz": 2910, "highest_NQR_line_MHz": 623}, "Hf2": {"Vzz_1e21_V_per_m2": 23.2, "asymmetry": 0.79, "Vzz_axis": "along b", "isotope": "177Hf", "quadrupole_coupling_size_MHz": 1890, "highest_NQR_line_MHz": 378}, "Hf3": {"Vzz_1e21_V_per_m2": -12.1, "asymmetry": 0.57, "Vzz_axis": "towards a neighbouring C", "isotope": "177Hf", "quadrupole_coupling_size_MHz": 988, "highest_NQR_line_MHz": 205}, "Si": {"Vzz_1e21_V_per_m2": -1.01, "asymmetry": 0.54}, "C": {"Vzz_1e21_V_per_m2": -0.62, "asymmetry": 0.1}}}, "ground_state": {"method": "r²SCAN", "program": "dft", "energy_above_hull_meV_per_atom": 66, "magnetic_order": "none"}, "notes_on_the_results": {"notes": ["At Si and C, a coarser mesh of k-points may change the gradient by up to a quarter, or by 0.04 × 10²¹ V/m² where it is small."]}, "run_times": {"this_property": ["r²SCAN single point with electric field gradients, 2 runs (14 atoms): 22 s (450 k-points) and 31 s (882 k-points) on 16 vCPUs (AMD EPYC)."]}}